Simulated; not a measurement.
{"material": "Zn₀.₆₂₅Mg₀.₃₇₅S/AlP on AlP(110)", "family": "junctions between semiconductors of different families", "design": {"substrate": "AlP", "face": "110", "first": "Zn0.625Mg0.375S", "second": "AlP"}, "junction": "Zn₀.₆₂₅Mg₀.₃₇₅S/AlP on AlP(110)", "substrate": "AlP", "face": "110", "method": "VASP. Each layer is strained to the substrate's lattice and relaxed in r²SCAN+rVV10. Its band edges are HSE06's, plus the shift that spin–orbit coupling gives the valence edge in r²SCAN. A superlattice of the two, relaxed in r²SCAN, lines them up. An alloy's conduction edge is the centre of its lowest unfolded valley. Its valence edge comes from the centre of its cell's three top levels, split again by the standard three-band formula, with its parents' calculated splitting under this strain and the cell's own strength of spin–orbit coupling.", "check_against_measurements": {"summary": "Against 14 measured junctions between families, the barrier for holes missed by 0.38 eV on average and by up to 0.75. Ten have germanium or its tin alloy as one side, six of them from one laboratory, and all ten steps came out too large in size. Only two join a III–V to a II–VI, and both came out about 0.2 eV too small. The other two, with silicon and copper chloride, came out 0.6 eV too small, and silicon-rich layers were left out of these rules after that was seen. Ten were measured on (001), where the offset depends on the interface's make-up, and all were calculated on (110). Barriers for electrons missed by 0.34 on average, their changes were no better than predicting none, and the gaps weren't scored.", "properties": {"barrier for holes": {"bar": "missed, with values 0.38 eV off on average against a bar of 0.34, though its error in a change is 0.17 where predicting no change has 0.49", "least_change_taken_as_resolved": "0.65 eV"}}, "failed": {"barrier for electrons": "an error in a change of 0.34 eV, against a bar of 0.17 and 0.33 for predicting no change"}}, "limits": "The atoms are at rest and the interfaces abrupt. Each layer is taken as coherent and uniform, whether or not it could be grown so. This method's gaps are mostly too small, by up to about 0.3 eV in cubic III–V compounds, 0.5 in cubic II–VI ones and 0.9 in ZnO, so it can close a narrow gap that is really open. Real interfaces between families mix and dope each other, which is left out. Against the centre of the top levels in cells of 256 atoms, in r²SCAN without spin–orbit coupling, an alloy's valence edge was mostly within 0.04 eV, but up to 0.12 too low in alloys of very unlike anions, whose highest, partly localised level lay up to 0.18 above it. The small cell also mixes the valleys, so the conduction edge can lie 0.3 eV above the cell's lowest level, and is then uncertain by about 0.1.", "definition": "A barrier is the step in energy that a carrier meets in passing from the first layer into the second, as the mean of the superlattice's two interfaces. For electrons it is the second layer's conduction edge less the first's, and for holes the first layer's valence edge less the second's.", "barriers_eV": {"HSE06": {"electrons": -0.366, "holes": -1.082}, "HSE06 with spin–orbit coupling": {"electrons": -0.366, "holes": -1.083}}, "alignment_as_calculated": "of type I, with both carriers in the second layer, though its smaller barrier is near enough to zero for the method's error to change the type", "first_layer": {"material": "Zn0.625Mg0.375S", "cell": "one special quasirandom structure of 32 atoms", "unstrained_a_by_Vegards_law_A": 5.475, "mean_strain_in_plane_percent": -0.22, "strain_along_growth_axis_percent": 0.21, "mean_tensile_stress_in_plane_GPa": -0.2, "mean_bond_lengths_A": {"Mg–S": 2.423, "Zn–S": 2.338}, "band_gap_eV": {"HSE06": 3.718, "HSE06 with spin–orbit coupling": 3.7}, "HSE06_valleys_above_conduction_edge_eV": {"Γ": [0.0], "X": [0.74, 0.74, 0.7], "Δ": [0.92, 0.92, 0.88], "L": [1.34, 1.33, 1.32, 1.32]}, "splitting_of_top_two_valence_bands_from_its_parents_under_this_strain_eV": 0.014, "small_cells_own_highest_level_above_the_valence_edge_eV": 0.003, "structure_before_relaxing": {"cell_A": [[7.726, 0.0, 0.0], [0.0, 10.926, 0.0], [0.0, 0.0, 7.753]], "symbols": ["Zn", "S", "Zn", "S", "Zn", "S", "Zn", "S", "Zn", "S", "Zn", "S", "Mg", "S", "Mg", "S", "Zn", "S", "Zn", "S", "Mg", "S", "Zn", "S", "Mg", "S", "Zn", "S", "Mg", "S", "Mg", "S"], "positions_A": [[0.0, 0.0, 0.969], [0.0, 1.366, 2.907], [1.931, 2.732, 2.907], [1.931, 4.097, 0.969], [0.0, 0.0, 4.846], [0.0, 1.366, 6.784], [1.931, 2.732, 6.784], [1.931, 4.097, 4.846], [0.0, 5.463, 0.969], [0.0, 6.829, 2.907], [1.931, 8.194, 2.907], [1.931, 9.56, 0.969], [0.0, 5.463, 4.846], [0.0, 6.829, 6.784], [1.931, 8.194, 6.784], [1.931, 9.56, 4.846], [3.863, 0.0, 0.969], [3.863, 1.366, 2.907], [5.794, 2.732, 2.907], [5.794, 4.097, 0.969], [3.863, 0.0, 4.846], [3.863, 1.366, 6.784], [5.794, 2.732, 6.784], [5.794, 4.097, 4.846], [3.863, 5.463, 0.969], [3.863, 6.829, 2.907], [5.794, 8.194, 2.907], [5.794, 9.56, 0.969], [3.863, 5.463, 4.846], [3.863, 6.829, 6.784], [5.794, 8.194, 6.784], [5.794, 9.56, 4.846]]}, "structure_after_relaxing": {"cell_A": [[7.726, 0.0, 0.0], [0.0, 10.926, 0.0], [0.0, 0.0, 7.759]], "symbols": ["Zn", "S", "Zn", "S", "Zn", "S", "Zn", "S", "Zn", "S", "Zn", "S", "Mg", "S", "Mg", "S", "Zn", "S", "Zn", "S", "Mg", "S", "Zn", "S", "Mg", "S", "Zn", "S", "Mg", "S", "Mg", "S"], "positions_A": [[0.0, 0.036, 0.995], [0.0, 1.362, 2.91], [1.911, 2.696, 2.888], [1.872, 4.04, 0.981], [0.0, 0.03, 4.827], [-0.0, 1.329, 6.792], [1.906, 2.695, 6.817], [1.931, 3.969, 4.847], [-0.0, 5.428, 1.0], [0.0, 6.872, 2.848], [1.912, 8.246, 2.885], [1.931, 9.645, 1.018], [-0.0, 5.425, 4.822], [0.0, 6.751, 6.847], [1.906, 8.221, 6.807], [1.876, 9.581, 4.799], [3.863, 0.041, 1.001], [3.863, 1.426, 2.857], [5.815, 2.697, 2.888], [5.854, 4.04, 0.981], [3.863, 0.049, 4.847], [3.863, 1.403, 6.867], [5.82, 2.695, 6.818], [5.795, 3.968, 4.847], [3.863, 5.442, 0.976], [3.863, 6.934, 2.897], [5.814, 8.246, 2.885], [5.795, 9.645, 1.018], [3.863, 5.429, 4.81], [3.863, 6.825, 6.772], [5.82, 8.221, 6.806], [5.85, 9.581, 4.798]]}}, "second_layer": {"material": "AlP", "cell": "four atoms", "unstrained_a_by_Vegards_law_A": 5.463, "mean_strain_in_plane_percent": 0.0, "strain_along_growth_axis_percent": -0.0, "mean_tensile_stress_in_plane_GPa": -0.0, "mean_bond_lengths_A": {"Al–P": 2.366}, "band_gap_eV": {"HSE06": 2.269, "HSE06 with spin–orbit coupling": 2.25}, "HSE06_valleys_above_conduction_edge_eV": {"X": [0.0, 0.0, 0.0], "Δ": [0.17, 0.17, 0.17], "L": [1.37, 1.37, 1.37, 1.37], "Γ": [1.94]}, "r2SCAN_splitting_of_top_two_valence_bands_eV": 0.0, "structure_before_relaxing": {"cell_A": [[3.863, 0.0, 0.0], [0.0, 5.463, 0.0], [0.0, 0.0, 3.863]], "symbols": ["Al", "P", "Al", "P"], "positions_A": [[0.0, 0.0, 0.966], [0.0, 1.366, 2.897], [1.931, 2.732, 2.897], [1.931, 4.097, 0.966]]}, "structure_after_relaxing": {"cell_A": [[3.863, 0.0, 0.0], [0.0, 5.463, 0.0], [0.0, 0.0, 3.863]], "symbols": ["Al", "P", "Al", "P"], "positions_A": [[0.0, 0.0, 0.966], [0.0, 1.366, 2.897], [1.931, 2.732, 2.897], [1.931, 4.097, 0.966]]}}, "superlattice_before_relaxing": {"cell_A": [[7.726, 0.0, 0.0], [0.0, 10.926, 0.0], [0.0, 0.0, 30.97]], "symbols": ["Zn", "S", "Zn", "S", "Zn", "S", "Zn", "S", "Zn", "S", "Zn", "S", "Mg", "S", "Mg", "S", "Zn", "S", "Zn", "S", "Mg", "S", "Zn", "S", "Mg", "S", "Zn", "S", "Mg", "S", "Mg", "S", "Zn", "S", "Zn", "S", "Zn", "S", "Zn", "S", "Zn", "S", "Zn", "S", "Mg", "S", "Mg", "S", "Zn", "S", "Zn", "S", "Mg", "S", "Zn", "S", "Mg", "S", "Zn", "S", "Mg", "S", "Mg", "S", "Al", "P", "Al", "P", "Al", "P", "Al", "P", "Al", "P", "Al", "P", "Al", "P", "Al", "P", "Al", "P", "Al", "P", "Al", "P", "Al", "P", "Al", "P", "Al", "P", "Al", "P", "Al", "P", "Al", "P", "Al", "P", "Al", "P", "Al", "P", "Al", "P", "Al", "P", "Al", "P", "Al", "P", "Al", "P", "Al", "P", "Al", "P", "Al", "P", "Al", "P", "Al", "P", "Al", "P", "Al", "P"], "positions_A": [[0.0, 0.036, 0.995], [0.0, 1.362, 2.91], [1.911, 2.696, 2.888], [1.872, 4.04, 0.981], [0.0, 0.03, 4.827], [7.726, 1.329, 6.792], [1.906, 2.695, 6.817], [1.931, 3.969, 4.847], [7.726, 5.428, 1.0], [0.0, 6.872, 2.848], [1.912, 8.246, 2.885], [1.931, 9.645, 1.018], [7.726, 5.425, 4.822], [0.0, 6.751, 6.847], [1.906, 8.221, 6.807], [1.876, 9.581, 4.799], [3.863, 0.041, 1.001], [3.863, 1.426, 2.857], [5.815, 2.697, 2.888], [5.854, 4.04, 0.981], [3.863, 0.049, 4.847], [3.863, 1.403, 6.867], [5.82, 2.695, 6.818], [5.795, 3.968, 4.847], [3.863, 5.442, 0.976], [3.863, 6.934, 2.897], [5.814, 8.246, 2.885], [5.795, 9.645, 1.018], [3.863, 5.429, 4.81], [3.863, 6.825, 6.772], [5.82, 8.221, 6.806], [5.85, 9.581, 4.798], [0.0, 0.036, 8.755], [0.0, 1.362, 10.669], [1.911, 2.696, 10.648], [1.872, 4.04, 8.74], [0.0, 0.03, 12.586], [7.726, 1.329, 14.552], [1.906, 2.695, 14.577], [1.931, 3.969, 12.606], [7.726, 5.428, 8.759], [0.0, 6.872, 10.608], [1.912, 8.246, 10.644], [1.931, 9.645, 8.777], [7.726, 5.425, 12.581], [0.0, 6.751, 14.606], [1.906, 8.221, 14.566], [1.876, 9.581, 12.558], [3.863, 0.041, 8.761], [3.863, 1.426, 10.616], [5.815, 2.697, 10.648], [5.854, 4.04, 8.74], [3.863, 0.049, 12.606], [3.863, 1.403, 14.626], [5.82, 2.695, 14.577], [5.795, 3.968, 12.606], [3.863, 5.442, 8.735], [3.863, 6.934, 10.656], [5.814, 8.246, 10.644], [5.795, 9.645, 8.777], [3.863, 5.429, 12.569], [3.863, 6.825, 14.531], [5.82, 8.221, 14.566], [5.85, 9.581, 12.558], [0.0, 0.0, 16.484], [0.0, 1.366, 18.416], [1.931, 2.732, 18.416], [1.931, 4.097, 16.484], [0.0, 0.0, 20.347], [0.0, 1.366, 22.279], [1.931, 2.732, 22.279], [1.931, 4.097, 20.347], [0.0, 0.0, 24.21], [0.0, 1.366, 26.142], [1.931, 2.732, 26.142], [1.931, 4.097, 24.21], [0.0, 0.0, 28.073], [0.0, 1.366, 30.005], [1.931, 2.732, 30.005], [1.931, 4.097, 28.073], [0.0, 5.463, 16.484], [0.0, 6.829, 18.416], [1.931, 8.194, 18.416], [1.931, 9.56, 16.484], [0.0, 5.463, 20.347], [0.0, 6.829, 22.279], [1.931, 8.194, 22.279], [1.931, 9.56, 20.347], [0.0, 5.463, 24.21], [0.0, 6.829, 26.142], [1.931, 8.194, 26.142], [1.931, 9.56, 24.21], [0.0, 5.463, 28.073], [0.0, 6.829, 30.005], [1.931, 8.194, 30.005], [1.931, 9.56, 28.073], [3.863, 0.0, 16.484], [3.863, 1.366, 18.416], [5.794, 2.732, 18.416], [5.794, 4.097, 16.484], [3.863, 0.0, 20.347], [3.863, 1.366, 22.279], [5.794, 2.732, 22.279], [5.794, 4.097, 20.347], [3.863, 0.0, 24.21], [3.863, 1.366, 26.142], [5.794, 2.732, 26.142], [5.794, 4.097, 24.21], [3.863, 0.0, 28.073], [3.863, 1.366, 30.005], [5.794, 2.732, 30.005], [5.794, 4.097, 28.073], [3.863, 5.463, 16.484], [3.863, 6.829, 18.416], [5.794, 8.194, 18.416], [5.794, 9.56, 16.484], [3.863, 5.463, 20.347], [3.863, 6.829, 22.279], [5.794, 8.194, 22.279], [5.794, 9.56, 20.347], [3.863, 5.463, 24.21], [3.863, 6.829, 26.142], [5.794, 8.194, 26.142], [5.794, 9.56, 24.21], [3.863, 5.463, 28.073], [3.863, 6.829, 30.005], [5.794, 8.194, 30.005], [5.794, 9.56, 28.073]]}, "superlattice_after_relaxing": {"cell_A": [[7.726, 0.0, 0.0], [0.0, 10.926, 0.0], [0.0, 0.0, 30.97]], "symbols": ["Zn", "S", "Zn", "S", "Zn", "S", "Zn", "S", "Zn", "S", "Zn", "S", "Mg", "S", "Mg", "S", "Zn", "S", "Zn", "S", "Mg", "S", "Zn", "S", "Mg", "S", "Zn", "S", "Mg", "S", "Mg", "S", "Zn", "S", "Zn", "S", "Zn", "S", "Zn", "S", "Zn", "S", "Zn", "S", "Mg", "S", "Mg", "S", "Zn", "S", "Zn", "S", "Mg", "S", "Zn", "S", "Mg", "S", "Zn", "S", "Mg", "S", "Mg", "S", "Al", "P", "Al", "P", "Al", "P", "Al", "P", "Al", "P", "Al", "P", "Al", "P", "Al", "P", "Al", "P", "Al", "P", "Al", "P", "Al", "P", "Al", "P", "Al", "P", "Al", "P", "Al", "P", "Al", "P", "Al", "P", "Al", "P", "Al", "P", "Al", "P", "Al", "P", "Al", "P", "Al", "P", "Al", "P", "Al", "P", "Al", "P", "Al", "P", "Al", "P", "Al", "P", "Al", "P", "Al", "P"], "positions_A": [[-0.0, 0.001, 0.897], [-0.0, 1.235, 2.9], [1.909, 2.572, 2.879], [1.865, 4.005, 0.996], [-0.0, -0.08, 4.829], [7.726, 1.217, 6.79], [1.913, 2.575, 6.798], [1.933, 3.852, 4.83], [7.726, 5.491, 0.885], [-0.0, 6.767, 2.866], [1.909, 8.13, 2.867], [1.931, 9.523, 0.962], [7.726, 5.298, 4.814], [-0.0, 6.642, 6.825], [1.909, 8.111, 6.778], [1.878, 9.476, 4.773], [3.863, 0.003, 0.867], [3.863, 1.302, 2.819], [5.816, 2.572, 2.879], [5.861, 4.005, 0.996], [3.863, -0.065, 4.807], [3.863, 1.276, 6.839], [5.812, 2.575, 6.798], [5.793, 3.852, 4.83], [3.863, 5.428, 0.97], [3.863, 6.834, 2.944], [5.817, 8.13, 2.867], [5.795, 9.523, 0.962], [3.863, 5.309, 4.835], [3.863, 6.711, 6.791], [5.817, 8.111, 6.778], [5.848, 9.476, 4.773], [-0.0, -0.084, 8.748], [0.0, 1.245, 10.664], [1.913, 2.58, 10.618], [1.875, 3.927, 8.715], [0.0, -0.079, 12.592], [7.726, 1.295, 14.542], [1.919, 2.721, 14.626], [1.932, 3.863, 12.563], [7.726, 5.315, 8.738], [0.0, 6.757, 10.592], [1.912, 8.131, 10.617], [1.932, 9.525, 8.75], [7.726, 5.296, 12.55], [0.0, 6.676, 14.569], [1.917, 8.172, 14.572], [1.881, 9.472, 12.528], [3.863, -0.077, 8.742], [3.863, 1.306, 10.6], [5.813, 2.58, 10.618], [5.851, 3.927, 8.715], [3.863, -0.058, 12.598], [3.863, 1.34, 14.614], [5.807, 2.721, 14.626], [5.793, 3.863, 12.563], [3.863, 5.327, 8.756], [3.863, 6.817, 10.68], [5.814, 8.131, 10.617], [5.794, 9.525, 8.75], [3.863, 5.302, 12.587], [3.863, 6.702, 14.582], [5.809, 8.172, 14.572], [5.845, 9.472, 12.528], [0.0, 0.074, 16.528], [0.0, 1.482, 18.424], [1.93, 2.84, 18.446], [1.93, 4.137, 16.481], [0.0, 0.098, 20.349], [0.0, 1.471, 22.281], [1.931, 2.84, 22.296], [1.931, 4.215, 20.368], [0.0, 0.112, 24.219], [0.0, 1.481, 26.148], [1.933, 2.843, 26.171], [1.932, 4.203, 24.232], [0.0, 0.109, 28.071], [0.0, 1.419, 30.023], [1.919, 2.766, 30.006], [1.933, 4.199, 28.12], [0.0, 5.469, 16.537], [0.0, 6.93, 18.398], [1.932, 8.31, 18.421], [1.933, 9.687, 16.522], [0.0, 5.581, 20.353], [0.0, 6.939, 22.291], [1.931, 8.304, 22.304], [1.931, 9.656, 20.369], [0.0, 5.569, 24.221], [0.0, 6.93, 26.155], [1.933, 8.297, 26.166], [1.931, 9.67, 24.236], [0.0, 5.568, 28.091], [-0.0, 6.913, 30.021], [1.932, 8.256, 29.99], [1.928, 9.67, 28.097], [3.863, 0.081, 16.556], [3.863, 1.486, 18.446], [5.796, 2.84, 18.446], [5.796, 4.137, 16.481], [3.863, 0.098, 20.362], [3.863, 1.473, 22.289], [5.795, 2.84, 22.296], [5.795, 4.215, 20.368], [3.863, 0.111, 24.223], [3.863, 1.476, 26.152], [5.793, 2.843, 26.171], [5.794, 4.203, 24.232], [3.863, 0.109, 28.08], [3.863, 1.444, 30.02], [5.807, 2.766, 30.006], [5.793, 4.199, 28.12], [3.863, 5.471, 16.532], [3.863, 6.927, 18.397], [5.794, 8.31, 18.421], [5.793, 9.687, 16.522], [3.863, 5.58, 20.35], [3.863, 6.94, 22.285], [5.795, 8.304, 22.304], [5.795, 9.656, 20.369], [3.863, 5.569, 24.211], [3.863, 6.927, 26.142], [5.793, 8.297, 26.166], [5.795, 9.67, 24.236], [3.863, 5.58, 28.086], [3.863, 6.941, 29.989], [5.794, 8.256, 29.99], [5.798, 9.67, 28.097]]}, "run_times": ["r²SCAN+rVV10 relaxation of a strained layer in VASP, 2 runs (4 to 32 atoms): 40 to 2,092 s each on 16 vCPUs (AMD EPYC, Intel Xeon).", "r²SCAN and HSE06 levels of a strained layer in VASP, 2 runs (4 to 32 atoms): 30 to 842 s each on 16 vCPUs (AMD EPYC, Intel Xeon).", "r²SCAN levels of a strained layer, without and with spin–orbit coupling, in VASP, 2 runs (4 to 32 atoms): 31 to 474 s each on 16 vCPUs (AMD EPYC, Intel Xeon).", "r²SCAN relaxation of the superlattice in VASP (128 atoms): 1,878 s on 60 vCPUs (AMD EPYC)."]}